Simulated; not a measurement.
{"material": "amorphous Fe₆₂Cr₂₀B₁₈", "nominal_atomic_percent": {"B": 18.0, "Cr": 20.0, "Fe": 62.0}, "how_its_cells_were_made": "The learned potential PET-OMat-S 1.0 cooled 4 melts of about 100 atoms (starting temperature 2300 to 2700 K) at 63 to 75 K/ps, with its pressure corrected to DFT's, to 45% of their starting temperature, and then to 300 K in a few ps. VASP, in r²SCAN at one k-point, with collinear spin from a ferromagnetic start, then relaxed each glass's atoms and volume at 0 K. So fast a quench leaves more disorder than a real glass has, and the composition may really crystallise or unmix.", "cell": "Number 4 of 4. One cell's values scatter about the glass's.", "atoms_in_the_cell": {"B": 18, "Cr": 20, "Fe": 62}, "structure": {"method": "A learned potential's quench, relaxed in r²SCAN by VASP.", "cubic_cell_side_angstrom": 10.299, "positions_angstrom": {"B": [[9.78, 1.14, 1.69], [2.07, 6.19, 9.41], [4.5, 3.56, 8.78], [0.47, 1.06, 4.67], [4.07, 5.68, 4.04], [2.74, 1.29, 0.04], [9.27, 8.6, 1.87], [6.42, 1.02, 7.83], [5.75, 4.03, 6.07], [6.57, 1.96, 0.95], [0.63, 2.36, 8.23], [3.56, 1.19, 1.51], [6.71, 6.67, 2.35], [3.27, 7.76, 1.44], [0.7, 4.06, 4.59], [8.38, 10.18, 9.67], [9.31, 5.35, 8.19], [7.5, 4.8, 8.66]], "Cr": [[6.12, 0.0, 9.73], [5.51, 8.34, 1.41], [5.49, 7.55, 3.98], [4.29, 1.31, 8.02], [9.9, 8.71, 8.59], [2.36, 5.42, 5.56], [2.16, 2.56, 4.91], [1.66, 1.13, 6.72], [8.31, 1.23, 4.14], [5.67, 1.81, 5.71], [1.87, 8.26, 9.78], [0.01, 2.24, 10.27], [2.42, 4.34, 3.05], [3.76, 1.53, 3.57], [3.59, 8.29, 5.58], [9.05, 3.31, 7.83], [1.45, 9.02, 7.14], [7.87, 0.24, 1.42], [5.68, 8.09, 8.9], [3.79, 9.67, 0.23]], "Fe": [[7.94, 6.47, 4.33], [3.56, 9.4, 2.87], [10.09, 6.62, 10.08], [7.71, 9.41, 7.8], [4.77, 3.31, 1.99], [6.61, 6.21, 0.19], [6.34, 7.46, 6.53], [4.34, 3.68, 4.46], [3.61, 9.42, 8.13], [9.89, 10.14, 3.15], [7.23, 4.68, 2.06], [5.62, 9.72, 6.7], [7.75, 1.87, 9.43], [6.39, 3.13, 7.83], [0.44, 2.37, 3.05], [1.92, 6.12, 1.19], [1.17, 7.47, 5.35], [5.76, 10.09, 4.03], [3.29, 7.17, 7.67], [1.58, 0.51, 1.61], [4.03, 6.87, 10.02], [9.01, 4.14, 3.66], [6.14, 5.01, 4.13], [9.78, 5.28, 5.86], [1.11, 8.27, 2.1], [2.25, 2.96, 1.2], [6.54, 2.37, 3.21], [1.68, 9.74, 4.35], [9.07, 7.55, 6.46], [7.94, 8.32, 0.17], [3.0, 4.95, 8.1], [4.67, 5.9, 2.0], [3.61, 0.34, 5.61], [0.1, 4.46, 1.59], [4.65, 2.1, 10.26], [3.62, 4.58, 0.12], [7.42, 5.36, 6.67], [5.44, 0.58, 1.88], [8.45, 2.7, 1.62], [0.54, 5.95, 3.54], [1.22, 3.85, 6.94], [7.63, 9.16, 5.26], [9.66, 8.05, 4.03], [10.13, 9.71, 0.44], [9.92, 2.57, 5.67], [2.79, 7.14, 3.42], [0.8, 6.48, 7.72], [6.26, 3.84, 10.18], [7.97, 1.25, 6.62], [9.85, 9.96, 5.9], [3.9, 3.32, 6.75], [4.69, 5.8, 6.02], [8.9, 6.51, 1.95], [7.63, 3.42, 5.38], [0.84, 4.44, 9.39], [2.51, 2.72, 8.92], [9.65, 0.77, 8.12], [8.73, 4.58, 10.23], [7.52, 8.61, 2.9], [1.56, 0.41, 9.1], [7.93, 6.9, 8.53], [5.45, 5.48, 8.25]]}}, "density": {"method": "The volume that VASP's r²SCAN gave after the learned potential's quench.", "known_error": "Against 31 measured amorphous metals it was 3% high on average, and its root-mean-square error in a change was 9%.", "g_per_cm3": 7.14}}